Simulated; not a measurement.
{"formula": "V6AuAl", "space_group": "Pm-3", "property": "a calculation that gave no result", "of": {"calculation": "magnetocrystalline anisotropy", "settings": {"functional": "r2SCAN", "self-consistent": false}}, "method": {"name": "magnetocrystalline anisotropy, for the crystal as relaxed in r²SCAN", "program": "dft"}, "notes": ["The remaining notes are on the crystal's structure and ground state.", "r²SCAN can give a metal moments that are too large, or that the real one lacks, and can choose the wrong order."], "caution": "The crystal's structure or ground state is in some doubt; see the notes after the results.", "structure": {"cell": {"a": 4.85}, "sites": [["V", "6f", 0.2521, 0, 0.5], ["Au", "1a", 0, 0, 0], ["Al", "1b", 0.5, 0.5, 0.5]], "relaxed_in": "r²SCAN", "starting_structure": "a calculated one from the Open Quantum Materials Database"}, "ground_state": {"method": "r²SCAN", "program": "dft", "energy_above_hull_meV_per_atom": 39, "magnetic_order": "antiferromagnetic"}, "notes_on_the_results": {"notes": ["The anisotropy is not settled, since spin–orbit coupling cants the spins or mixes the levels too strongly for second variation to hold. Second variation gives K = 0.0282 MJ/m³, which isn't given as a value. Spin–orbit coupling is added to the collinear state by second variation. In r²SCAN the spin moments within atomic spheres are V ±1.02 μB. The finest k-mesh has 11,664 points, with 73 empty bands and a smearing of 0.1 eV.", "The remaining notes are on the crystal's structure and ground state.", "In its magnetic order, a distortion strains the crystal by up to 1.0% and shifts atoms by up to 0.03 Å, which is averaged out in the structure that is given."]}, "run_times": {"this_calculation": ["r²SCAN single point with force-theorem magnetic anisotropy, 3 runs (8 atoms, 432 k-points, spin-polarised): from 51 s to 7.5 min (11,664-point k-mesh for the non-self-consistent bands) on 16 vCPUs (AMD EPYC), summing to 11 min.", "pymatgen, Ewald sums of magnetic dipoles: 1 s on 4 vCPUs (AMD EPYC).", "Together these used 2.9 vCPU-hours."]}}